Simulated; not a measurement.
{"formula": "ZnSnBr4", "space_group": "C2/c", "property": "relaxed structure and formation energy", "method": {"name": "r²SCAN+rVV10", "program": "dft", "known_error": "On layered crystals in our tests, it missed measured formation enthalpies by 0.08 eV per atom and volumes by 1.9% on average. Its competing phases and elements may have used any of our builds. Put on one zero, their energies agreed within 0.13 meV per atom in nine of ten, but about one magnetic run in fifty ended in another state."}, "notes": ["A learned potential took the relaxation's first steps, and DFT finished it. No distortion of lower symmetry was looked for, except any that an order of spins or orbitals brings, so the crystal may be unstable against one.", "The values with spin–orbit coupling rest on a further run, with no atom moved. All the others leave it out.", "The hull is built from a list of measured and predicted phases of these elements, in the same method. Most of those were relaxed by a learned potential and then loosely by DFT, which in a few left the potential's cell as it was.", "A label such as Br1 counts that element's sites, in the structure's order.", "The formation energy is relative to hcp Zn, grey Sn and solid Br₂.", "Our list of phases has no other structure of this formula, so none was compared.", "The gap of a halide in r²SCAN+rVV10 is typically 25 to 35% too narrow, by our tests."], "values": {"formation_energy_eV_per_atom": -0.859, "energy_above_hull_meV_per_atom": 63, "cohesive_energy_eV_per_atom": 2.7, "band_gap_eV": 3.12, "gap_is_direct": false, "least_direct_gap_eV": 3.2, "density_g_per_cm3": 4.4, "volume_Å3_per_atom": 31.68, "magnetic_order": "none", "formation_energy_with_spin_orbit_eV_per_atom": -0.851, "band_gap_with_spin_orbit_eV": 3.06, "least_direct_gap_with_spin_orbit_eV": 3.11, "dimensions_of_bonding": 2, "is_polar": false, "nearest_neighbours_Å": {"Zn–Br": 2.4, "Sn–Br": 2.77}, "neighbours": {"Zn": "4 Br (2 at 2.40 and 2 at 2.42 Å) [ZnBr₄ tetrahedron, angles 106 to 115°]", "Sn": "4 Br (2 at 2.77 and 2 at 2.95 Å) [SnBr₄, with angles of 84, 98 and 158°]", "Br1": "1 Zn at 2.40 Å and 1 Sn at 2.95 Å (Zn–Br–Sn 135°)", "Br2": "1 Zn at 2.42 Å and 1 Sn at 2.77 Å (Zn–Br–Sn 99°)"}, "shortest_distances_of_other_pairs_Å": {"Zn–Sn": 3.96}, "lowest_mixture_of_other_formulas": [{"formula": "SnBr2", "space_group": "Pnma", "share_of_atoms": 0.5, "formation_energy_eV_per_atom": -0.832, "structure_is_from": "the Materials Project"}, {"formula": "ZnBr2", "space_group": "I4_1/acd", "share_of_atoms": 0.5, "formation_energy_eV_per_atom": -1.011, "structure_is_from": "the Materials Project"}], "energy_above_that_mixture_meV_per_atom": 63}, "structure": {"cell": {"a": 7.78, "b": 19.958, "c": 6.215, "beta": 128}, "sites": [["Zn", "4e", 0, 0.1288, 0.25], ["Sn", "4e", 0, 0.5906, 0.25], ["Br", "8f", 0.214, 0.0624, 0.6584], ["Br", "8f", 0.2399, 0.3062, 0.7548]], "relaxed_in": "r²SCAN+rVV10", "before_relaxation": {"source": "a calculated one from the Alexandria database", "space_group": "C2/c", "cell": {"a": 7.906, "b": 22.763, "c": 6.223, "beta": 128.31}, "sites": [["Zn", "4e", 0, 0.1215, 0.25], ["Sn", "4e", 0, 0.5915, 0.25], ["Br", "8f", 0.2143, 0.0603, 0.6556], ["Br", "8f", 0.2486, 0.3186, 0.7676]]}}, "notes_on_the_results": {"notes": ["Through its 4 Br, Zn shares corners with 4 Sn. Through its 4 Br, Sn shares corners with 4 Zn.", "The strongest bonds, judged by their lengths, form layers, and the shortest contact between those is Sn–Br at 3.61 Å.", "No moments survive from a start with parallel spins.", "The band gap is indirect, from a point near k = (0.38, 0, −0.47) to the zone-boundary point k = (0, 1, 0). The least direct gap lies at a point near k = (0.14, 1, −0.32). Here k is in the reciprocal axes of the conventional cell."]}, "run_times": {"relaxation_and_ground_state": ["The learned potential PET-MAD, first guess at the structure, which DFT may not use (12 atoms): 13 s on 4 vCPUs (AMD EPYC).", "r²SCAN+rVV10 single point, 2 runs (12 atoms): 14 s (20 k-points) and 31 s (32 k-points, spin-polarised) on 4 vCPUs (Intel Xeon).", "r²SCAN+rVV10 relaxation, 3 runs (12 atoms): from 5 s (96 k-points, 2 steps) to 17 s (32 k-points, 10 steps) on 16 vCPUs, summing to 28 s.", "r²SCAN+rVV10 single point with band energies, 2 runs (12 atoms, 32 k-points): 12 s (bands at 43 k-points) and 16 s (bands at 85 k-points) on 16 vCPUs (Intel Xeon).", "r²SCAN+rVV10 single point with band energies (12 atoms, 32 k-points, bands at 10 k-points): 18 s on 4 vCPUs (Intel Xeon).", "r²SCAN+rVV10+SOC single point with band energies (12 atoms, 20 k-points, bands at 14 k-points): 15 s on 16 vCPUs (Intel Xeon).", "Together these used 24 vCPU-minutes."]}}